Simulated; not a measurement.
{"formula": "Pt9InAl2", "space_group": "P4/mmm", "property": "plasma frequency and Fermi velocity", "method": {"name": "r²SCAN", "program": "The DFT code and BoltzTraP2 26.3.1", "known_error": "In our tests on 28 metals, its plasma frequencies missed the measured ones by 13% in the median and were mostly too high, most of all in the magnets Fe and FeSn, at 1.7 and 2.6 times the measured."}, "notes": ["BoltzTraP2 interpolated the bands from 728 irreducible k-points. The sums over the Fermi surface are at 300 K, without spin–orbit coupling. The plasma frequency is Drude's, unscreened. All electrons are taken to have one mean free path λ, which isn't calculated. Correlations that make electrons heavier are left out."], "structure": {"cell": {"a": 3.931, "c": 11.81}, "sites": [["Pt", "1a", 0, 0, 0], ["Pt", "2e", 0, 0.5, 0.5], ["Pt", "2g", 0, 0, 0.3384], ["Pt", "4i", 0, 0.5, 0.1772], ["In", "1c", 0.5, 0.5, 0], ["Al", "2h", 0.5, 0.5, 0.3352]], "relaxed_in": "r²SCAN", "starting_structure": "a calculated one from the Alexandria database"}, "values": {"plasma_frequency_eV": 4.28, "rms_fermi_velocity_1e5_m_per_s": 3.96, "resistivity_times_mean_free_path_1e-16_ohm_m2": 11.7, "lowest_plasma_frequency_eV": 3.57, "highest_plasma_frequency_eV": 4.59, "resistivity_times_mean_free_path_along_best_axis_1e-16_ohm_m2": 10.2, "resistivity_times_mean_free_path_along_worst_axis_1e-16_ohm_m2": 16.7}, "ground_state": {"method": "r²SCAN", "program": "dft", "energy_above_hull_meV_per_atom": 13, "magnetic_order": "none"}, "notes_on_the_results": {"notes": ["The plasma frequency is 4.59 eV in the ab plane and 3.57 along c, with a root mean square of 4.28. On their own k-mesh, these sums have 0.68 states per eV and atom at the Fermi level.", "The resistivity times λ is 10.2 × 10⁻¹⁶ Ω m² in the ab plane and 16.7 along c, with a harmonic mean of 11.7."]}, "run_times": {"this_property": ["r²SCAN single point with band energies (12 atoms, 256 k-points, bands at 56 k-points): 21 s on 4 vCPUs (AMD EPYC).", "r²SCAN single point with band energies, 6 runs (12 atoms, 256 k-points): from 11 s (bands at 126 k-points) to 22 s (bands at 728 k-points) on 16 vCPUs (AMD EPYC), summing to 1.8 min.", "BoltzTraP2, band interpolation and Boltzmann transport, 4 runs (12 atoms, 9 bands): from 4 s (56 irreducible k-points) to 8 s (728 irreducible k-points) on 4 vCPUs (AMD EPYC), summing to 24 s.", "Together these used 32 vCPU-minutes."]}}